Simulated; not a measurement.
{"formula": "MoPt", "space_group": "Pmma", "property": "core-level shift in X-ray photoemission", "of": {"line": "Pt 4f", "reference": "platinum, in space group 225"}, "method": {"name": "r²SCAN without spin–orbit coupling, with a core electron lifted to the Fermi level on one atom in a supercell of 32 atoms, and the valence electrons relaxed (ΔSCF). Our own script subtracts the reference crystal's result", "program": "VASP 6.6.1", "known_error": "In our tests on 43 lines of metals it missed the measured shifts by 0.3 eV on average, and Pd's and Pt's in intermetallics were about 0.6 too high."}, "notes": ["A positive shift is a higher binding energy than the reference's. The initial-state part is from the level's depth in the ground state, and the screening part is positive where the hole is screened less well than in the reference. Satellites, vibrations and surfaces are left out.", "The level's depth is from the crystal's own cell, and the screening part from two runs of the supercell with the same settings, with the hole and without. There the hole's atom is a species of its own, and the others may have softer PAW files.", "The reference was calculated at its measured structure."], "values": {"binding_energy_from_the_fermi_level_eV": 72.35, "binding_energy_shift_eV": 1.28, "initial_state_part_eV": 0.91, "screening_part_eV": 0.37, "counted_from": "the Fermi level", "reference_counted_from": "the Fermi level"}, "structure": {"cell": {"a": 4.476, "b": 2.729, "c": 4.952}, "sites": [["Mo", "2e", 0.25, 0, 0.1623], ["Pt", "2f", 0.25, 0.5, 0.6632]], "relaxed_in": "r²SCAN", "starting_structure": "a calculated one from the Materials Project"}, "ground_state": {"method": "r²SCAN", "program": "our DFT code", "energy_above_hull_meV_per_atom": 0, "magnetic_order": "none"}, "run_times": {"this_property": ["VASP, r²SCAN ground state with its core levels, 2 runs: 17 s (1 atom, 24×24×24 k-mesh) and 2.9 min (4 atoms, 3,520 k-points) on 16 vCPUs (AMD EPYC).", "VASP, r²SCAN ΔSCF core-level binding energy from a ground state and a core-hole run, 2 runs (4×4×4 k-mesh): 4.8 min (27 atoms) and 8.4 min (32 atoms) on 16 vCPUs (AMD EPYC).", "Together these used 4.4 vCPU-hours.", "Its runs, timed or not, include those on its reference."]}}